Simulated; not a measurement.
{"material": "WGe₂ on GaN(10-10)", "family": "contacts to nitride semiconductors", "design": {"semiconductor": "GaN", "face": "(10-10)", "contact": "WGe2"}, "name": "WGe₂ on GaN(10-10)", "semiconductor": "GaN", "semiconductor_face": "(10-10)", "contact": "WGe2", "contact_structure": "MoSi₂ type", "contact_space_group": "I4/mmm", "spin": "none, so any magnetic order is left out", "terminating_element": null, "segregated_element": null, "method": "Periodic cells of alternating semiconductor and contact, each with two interfaces and its own orientation of the contact, which takes the strain. The learned potential PET-MAD chose each cell's endings and arrangement. Our DFT code then relaxed all but the semiconductor's middle in r²SCAN (PAW, 480 eV). A barrier joins r²SCAN's Fermi level to the bulk's HSE06 band edges through the electrostatic potential in that middle, with spin–orbit coupling in the valence edge. It and the interface energy are means of the cell's two interfaces. The interface energy is against the bulk semiconductor and the strained contact, whose strain energy is the learned potential's, at the chemical potentials given, which are in the middle of any range that is left free, and against the pure element for any added atoms. That with no reservoir has each cell at the potentials that favour it least, of those that the two crystals allow. A relaxation has settled once its forces are under 0.12 eV/Å and the next step promises under 0.03 eV, or once they are under 0.35 eV/Å and two steps have gained under 0.03 eV.", "check_against_measurements": {"summary": "This method failed its comparison with measurements on such contacts. Against published electron barriers of 13 contacts on GaN and AlN, it was 1.16 eV off (root mean square), though studies of n-type and p-type layers differ by more than that among themselves. Within one study, the difference between two contacts was 1.00 eV off, which is worse than the 0.42 eV of predicting none. AlGaN₂, BN, most compounds and interface energies are unchecked. That comparison came before the search was made to favour stoichiometric faces, and a rerun of most of its cases was still worse than predicting none. The calculated gaps of GaN and AlN are 3.15 and 5.61 eV, against a measured 3.43 (Liu et al., MRS Proceedings) and 6.02 (Physical Review B 82, 075208, 2010). So these values are this method's, and aren't known to be a real contact's.", "properties": {}}, "notes": ["every interface is clean and at 0 K; the search lets the outer 3 to 4 Å of each crystal mix, which for a reactive metal can take up most or all of the contact, as that may be only 11 Å thick", "the search is short and can miss the lowest arrangement, and the barriers have no image lowering or band bending", "the k-mesh is shifted to leave out the zone's centre, so states at a band's very edge aren't sampled; a negative barrier means that the Fermi level lies in the band, and its size is rough", "VASP supplied the band edges' small steps from the k-mesh to the true extrema, and the spin–orbit shift", "in choosing the cells, any more or less N than a stoichiometric face has was priced at whichever end of the semiconductor's range of chemical potentials favours it least"], "electron_barrier_eV": 0.8, "hole_barrier_eV": 2.35, "hse06_band_gap_eV": 3.15, "interface_energy_J_per_m2": 1.94, "interface_energy_with_no_reservoir_J_per_m2": 1.94, "values_are": "means over the cells", "cells_without_a_result": 0, "barrier_standard_error_eV": 0.16, "barrier_standard_error_is": "from the 0.27 eV by which such a contact's cells usually scatter", "chemical_potentials_against_the_elements_eV": {"Ga": -0.65, "N": -0.65, "W": 0.13, "Ge": 0.13}, "cells": [{"contact_face": "(001)", "contact_strains_percent": [4.2, -4.0], "area_angstrom2": 66.2, "formula": "Ga64Ge43N64W18", "electron_barrier_eV": 0.85, "hole_barrier_eV": 2.3, "interface_energy_J_per_m2": 1.85, "k_mesh": [4, 4, 1], "largest_force_eV_per_angstrom": 0.099, "relaxation_settled": true, "thickest_mixed_layer_angstrom": 0.0, "contact_atoms": 61, "contact_atoms_over_3.6_angstrom_from_the_semiconductors": 48, "structure_from_the_learned_potential": {"lattice_angstrom": [[6.377, 0.0, 0.0], [0.0, 10.388, 0.0], [0.007, 3.066, 37.778]], "species": ["Ge", "Ge", "Ge", "Ge", "Ge", "Ge", "W", "W", "W", "W", "W", "W", "Ge", "Ge", "Ge", "Ge", "Ge", "Ge", "N", "N", "Ga", "Ga", "N", "N", "Ga", "Ga", "Ga", "Ga", "N", "N", "N", "N", "Ga", "Ga", "N", "N", "Ga", "Ga", "Ga", "Ga", "N", "N", "N", "N", "Ga", "Ga", "N", "N", "Ga", "Ga", "Ga", "N", "Ga", "N", "Ga", "N", "Ga", "N", "Ga", "N", "Ga", "N", "Ga", "N", "Ga", "N", "Ga", "N", "Ga", "N", "Ga", "N", "Ga", "N", "Ga", "N", "Ga", "N", "Ga", "N", "Ga", "N", "Ga", "N", "Ga", "N", "Ga", "N", "Ga", "N", "Ga", "N", "Ga", "N", "Ga", "N", "Ga", "N", "Ga", "N", "Ga", "N", "Ga", "N", "Ga", "N", "Ga", "N", "Ga", "N", "Ga", "N", "Ga", "N", "Ga", "Ga", "Ga", "Ga", "N", "N", "N", "N", "N", "N", "Ga", "Ga", "Ga", "Ga", "N", "N", "Ga", "Ga", "N", "N", "N", "N", "Ga", "Ga", "N", "N", "Ga", "Ga", "Ga", "Ga", "N", "N", "Ge", "Ge", "Ge", "Ge", "Ge", "Ge", "Ge", "Ge", "Ge", "Ge", "Ge", "Ge", "Ge", "W", "W", "W", "W", "W", "W", "Ge", "Ge", "Ge", "Ge", "Ge", "Ge", "Ge", "Ge", "Ge", "Ge", "Ge", "Ge", "W", "W", "W", "W", "W", "W", "Ge", "Ge", "Ge", "Ge", "Ge", "Ge"], "cartesian_positions_angstrom": [[1.59, 3.347, -15.032], [4.779, 3.347, -15.032], [1.591, 10.275, -15.015], [4.779, 10.275, -15.015], [1.59, 6.774, -14.702], [4.778, 6.774, -14.702], [-0.006, 1.639, -13.785], [3.183, 1.639, -13.784], [3.182, 4.917, -13.683], [-0.006, 4.917, -13.684], [3.183, 8.642, -13.649], [-0.005, 8.642, -13.649], [1.592, 0.073, -12.362], [4.781, 0.073, -12.362], [4.778, 3.238, -12.269], [1.589, 3.238, -12.269], [1.591, 7.452, -11.798], [4.78, 7.452, -11.798], [4.782, 3.31, -10.284], [1.593, 3.31, -10.284], [1.593, 5.307, -10.201], [4.781, 5.307, -10.201], [1.593, 8.357, -10.005], [4.782, 8.357, -10.005], [1.594, 10.317, -9.992], [4.783, 10.317, -9.992], [-0.001, 2.624, -9.322], [3.188, 2.624, -9.322], [3.186, 5.805, -9.194], [6.375, 5.805, -9.194], [6.377, 0.655, -9.156], [3.188, 0.655, -9.156], [3.188, 7.747, -9.1], [6.376, 7.747, -9.1], [6.376, 3.218, -7.443], [3.188, 3.217, -7.443], [6.377, 5.164, -7.356], [3.188, 5.164, -7.356], [6.377, 10.398, -7.306], [3.188, 10.398, -7.306], [3.188, 8.438, -7.304], [6.376, 8.438, -7.304], [1.594, 5.821, -6.448], [4.782, 5.821, -6.448], [1.594, 2.598, -6.476], [4.783, 2.598, -6.476], [1.594, 0.647, -6.42], [4.782, 0.647, -6.42], [4.782, 7.781, -6.403], [1.594, 7.781, -6.403], [4.783, 0.003, -4.581], [4.782, 8.435, -4.586], [4.783, 5.189, -4.594], [4.782, 3.234, -4.629], [1.594, 0.003, -4.581], [1.594, 8.435, -4.586], [1.594, 5.189, -4.594], [1.594, 3.234, -4.629], [3.188, 7.792, -3.682], [3.188, 5.836, -3.682], [3.188, 2.599, -3.682], [3.188, 0.642, -3.682], [6.377, 7.792, -3.682], [6.377, 5.836, -3.682], [6.377, 2.599, -3.682], [6.377, 0.642, -3.682], [6.377, 0.002, -1.841], [6.377, 8.433, -1.841], [6.377, 5.196, -1.841], [6.377, 3.239, -1.841], [3.188, 0.002, -1.841], [3.188, 8.433, -1.841], [3.188, 5.196, -1.841], [3.188, 3.239, -1.841], [4.783, 7.792, -0.92], [4.783, 5.836, -0.92], [4.783, 2.599, -0.92], [4.783, 0.642, -0.92], [1.594, 7.792, -0.92], [1.594, 5.836, -0.92], [1.594, 2.599, -0.92], [1.594, 0.642, -0.92], [1.594, 0.002, 0.92], [1.594, 8.433, 0.92], [1.594, 5.196, 0.92], [1.594, 3.239, 0.92], [4.783, 0.002, 0.92], [4.783, 8.433, 0.92], [4.783, 5.196, 0.92], [4.783, 3.239, 0.92], [6.377, 7.792, 1.841], [6.377, 5.836, 1.841], [6.377, 2.599, 1.841], [6.377, 0.642, 1.841], [3.188, 7.792, 1.841], [3.188, 5.836, 1.841], [3.188, 2.599, 1.841], [3.188, 0.642, 1.841], [3.188, 0.002, 3.682], [3.188, 8.433, 3.682], [3.188, 5.196, 3.682], [3.188, 3.239, 3.682], [6.377, 0.002, 3.682], [6.377, 8.433, 3.682], [6.377, 5.196, 3.682], [6.377, 3.239, 3.682], [1.594, 7.789, 4.588], [1.595, 5.832, 4.624], [1.594, 2.602, 4.588], [1.592, 0.646, 4.593], [4.783, 7.789, 4.588], [4.781, 5.832, 4.624], [4.784, 2.602, 4.588], [4.784, 0.646, 4.592], [1.588, 10.387, 6.412], [4.79, 10.387, 6.411], [1.598, 5.196, 6.464], [4.779, 5.196, 6.464], [4.784, 8.428, 6.433], [1.595, 8.428, 6.433], [4.788, 3.246, 6.435], [1.59, 3.246, 6.435], [3.189, 0.665, 7.3], [6.377, 0.652, 7.345], [3.189, 2.623, 7.328], [3.19, 7.767, 7.33], [6.378, 7.78, 7.337], [6.378, 2.609, 7.34], [6.377, 5.824, 7.411], [3.188, 5.818, 7.435], [3.189, 10.366, 9.081], [6.377, 10.362, 9.16], [3.189, 8.425, 9.152], [6.378, 8.428, 9.161], [3.188, 3.251, 9.183], [6.377, 3.244, 9.21], [6.376, 5.225, 9.261], [3.188, 5.224, 9.316], [1.616, 0.574, 10.064], [4.762, 0.573, 10.065], [1.595, 2.521, 10.074], [4.782, 2.521, 10.075], [1.59, 7.907, 10.148], [4.789, 7.908, 10.149], [1.583, 5.941, 10.241], [4.792, 5.942, 10.24], [1.888, 9.879, 11.756], [4.494, 9.881, 11.757], [5.138, 5.514, 12.13], [1.234, 5.514, 12.13], [1.955, 3.209, 12.349], [4.42, 3.206, 12.35], [0.007, 1.011, 13.057], [1.635, 6.378, 14.553], [4.749, 6.38, 14.554], [1.65, 9.844, 14.6], [4.731, 9.846, 14.604], [4.752, 2.975, 14.714], [1.629, 2.973, 14.715], [0.002, 1.218, 15.934], [0.002, 8.133, 15.996], [3.191, 8.114, 15.995], [0.001, 4.674, 16.045], [3.19, 1.208, 16.071], [3.19, 4.692, 16.081], [1.589, 6.42, 17.28], [1.588, 2.929, 17.337], [1.588, 9.859, 17.289], [4.792, 6.42, 17.28], [4.794, 2.929, 17.336], [4.794, 9.859, 17.29], [0.003, 8.137, 18.714], [0.004, 4.683, 18.71], [0.004, 1.195, 18.737], [3.192, 8.138, 18.716], [3.192, 4.683, 18.716], [3.192, 1.196, 18.736], [4.784, 9.863, 20.068], [4.783, 6.427, 20.033], [4.784, 2.924, 20.043], [1.593, 9.863, 20.068], [1.593, 6.427, 20.033], [1.592, 2.924, 20.043], [0.003, 8.174, 21.417], [0.002, 4.675, 21.347], [0.003, 1.158, 21.434], [3.191, 8.174, 21.418], [3.191, 4.675, 21.348], [3.192, 1.159, 21.435]]}, "structure_relaxed_in_r2scan": {"lattice_angstrom": [[6.377, 0.0, 0.0], [0.0, 10.388, 0.0], [0.006, 3.051, 37.833]], "species": ["Ge", "Ge", "Ge", "Ge", "Ge", "Ge", "W", "W", "W", "W", "W", "W", "Ge", "Ge", "Ge", "Ge", "Ge", "Ge", "N", "N", "Ga", "Ga", "N", "N", "Ga", "Ga", "Ga", "Ga", "N", "N", "N", "N", "Ga", "Ga", "N", "N", "Ga", "Ga", "Ga", "Ga", "N", "N", "N", "N", "Ga", "Ga", "N", "N", "Ga", "Ga", "Ga", "N", "Ga", "N", "Ga", "N", "Ga", "N", "Ga", "N", "Ga", "N", "Ga", "N", "Ga", "N", "Ga", "N", "Ga", "N", "Ga", "N", "Ga", "N", "Ga", "N", "Ga", "N", "Ga", "N", "Ga", "N", "Ga", "N", "Ga", "N", "Ga", "N", "Ga", "N", "Ga", "N", "Ga", "N", "Ga", "N", "Ga", "N", "Ga", "N", "Ga", "N", "Ga", "N", "Ga", "N", "Ga", "N", "Ga", "N", "Ga", "N", "Ga", "N", "Ga", "Ga", "Ga", "Ga", "N", "N", "N", "N", "N", "N", "Ga", "Ga", "Ga", "Ga", "N", "N", "Ga", "Ga", "N", "N", "N", "N", "Ga", "Ga", "N", "N", "Ga", "Ga", "Ga", "Ga", "N", "N", "Ge", "Ge", "Ge", "Ge", "Ge", "Ge", "Ge", "Ge", "Ge", "Ge", "Ge", "Ge", "Ge", "W", "W", "W", "W", "W", "W", "Ge", "Ge", "Ge", "Ge", "Ge", "Ge", "Ge", "Ge", "Ge", "Ge", "Ge", "Ge", "W", "W", "W", "W", "W", "W", "Ge", "Ge", "Ge", "Ge", "Ge", "Ge"], "cartesian_positions_angstrom": [[1.6, 3.332, -15.039], [4.772, 3.332, -15.039], [1.593, 10.23, -14.998], [4.78, 10.23, -14.998], [1.59, 6.733, -14.684], [4.783, 6.733, -14.684], [-0.002, 1.61, -13.779], [3.186, 1.618, -13.767], [3.186, 4.905, -13.696], [-0.002, 4.884, -13.722], [3.187, 8.579, -13.636], [-0.002, 8.602, -13.644], [1.581, 0.019, -12.37], [4.792, 0.019, -12.37], [4.779, 3.232, -12.294], [1.594, 3.232, -12.294], [1.594, 7.459, -11.77], [4.781, 7.459, -11.77], [4.781, 3.329, -10.308], [1.593, 3.329, -10.308], [1.597, 5.337, -10.196], [4.778, 5.337, -10.196], [1.594, 8.364, -9.979], [4.781, 8.364, -9.979], [1.593, 10.327, -10.02], [4.782, 10.327, -10.02], [-0.001, 2.637, -9.345], [3.187, 2.637, -9.344], [3.188, 5.817, -9.172], [6.376, 5.816, -9.181], [6.376, 0.674, -9.162], [3.187, 0.674, -9.163], [3.188, 7.757, -9.088], [6.376, 7.758, -9.09], [6.376, 3.225, -7.45], [3.188, 3.224, -7.449], [6.376, 5.171, -7.358], [3.188, 5.17, -7.354], [6.376, 10.412, -7.323], [3.188, 10.412, -7.323], [3.188, 8.451, -7.29], [6.376, 8.45, -7.291], [1.593, 5.827, -6.439], [4.783, 5.827, -6.439], [1.593, 2.6, -6.488], [4.782, 2.6, -6.488], [1.594, 0.652, -6.42], [4.782, 0.652, -6.42], [4.782, 7.788, -6.402], [1.594, 7.788, -6.402], [4.782, 0.006, -4.588], [4.783, 8.438, -4.579], [4.783, 5.19, -4.598], [4.783, 3.234, -4.63], [1.594, 0.006, -4.588], [1.594, 8.438, -4.579], [1.594, 5.19, -4.598], [1.594, 3.234, -4.63], [3.188, 7.792, -3.682], [3.188, 5.836, -3.682], [3.188, 2.599, -3.682], [3.188, 0.642, -3.682], [6.377, 7.792, -3.682], [6.377, 5.836, -3.682], [6.377, 2.599, -3.682], [6.377, 0.642, -3.682], [6.377, 0.002, -1.841], [6.377, 8.433, -1.841], [6.377, 5.196, -1.841], [6.377, 3.239, -1.841], [3.188, 0.002, -1.841], [3.188, 8.433, -1.841], [3.188, 5.196, -1.841], [3.188, 3.239, -1.841], [4.783, 7.792, -0.92], [4.783, 5.836, -0.92], [4.783, 2.599, -0.92], [4.783, 0.642, -0.92], [1.594, 7.792, -0.92], [1.594, 5.836, -0.92], [1.594, 2.599, -0.92], [1.594, 0.642, -0.92], [1.594, 0.002, 0.92], [1.594, 8.433, 0.92], [1.594, 5.196, 0.92], [1.594, 3.239, 0.92], [4.783, 0.002, 0.92], [4.783, 8.433, 0.92], [4.783, 5.196, 0.92], [4.783, 3.239, 0.92], [6.377, 7.792, 1.841], [6.377, 5.836, 1.841], [6.377, 2.599, 1.841], [6.377, 0.642, 1.841], [3.188, 7.792, 1.841], [3.188, 5.836, 1.841], [3.188, 2.599, 1.841], [3.188, 0.642, 1.841], [3.188, 0.002, 3.682], [3.188, 8.433, 3.682], [3.188, 5.196, 3.682], [3.188, 3.239, 3.682], [6.377, 0.002, 3.682], [6.377, 8.433, 3.682], [6.377, 5.196, 3.682], [6.377, 3.239, 3.682], [1.594, 7.792, 4.592], [1.595, 5.836, 4.619], [1.593, 2.606, 4.595], [1.592, 0.652, 4.582], [4.783, 7.792, 4.592], [4.782, 5.836, 4.619], [4.784, 2.606, 4.595], [4.785, 0.652, 4.582], [1.588, 10.399, 6.408], [4.79, 10.399, 6.408], [1.598, 5.207, 6.47], [4.779, 5.207, 6.47], [4.784, 8.44, 6.423], [1.594, 8.44, 6.423], [4.787, 3.259, 6.433], [1.591, 3.258, 6.433], [3.189, 0.684, 7.282], [6.377, 0.671, 7.326], [3.189, 2.642, 7.342], [3.189, 7.786, 7.336], [6.377, 7.799, 7.342], [6.377, 2.629, 7.352], [6.377, 5.844, 7.406], [3.189, 5.835, 7.43], [3.19, 10.393, 9.07], [6.378, 10.384, 9.147], [3.19, 8.451, 9.134], [6.378, 8.451, 9.15], [3.19, 3.282, 9.19], [6.378, 3.28, 9.21], [6.378, 5.261, 9.269], [3.189, 5.254, 9.325], [1.615, 0.607, 10.032], [4.764, 0.606, 10.033], [1.595, 2.545, 10.088], [4.784, 2.545, 10.088], [1.594, 7.953, 10.161], [4.785, 7.953, 10.161], [1.588, 5.976, 10.239], [4.79, 5.976, 10.239], [1.882, 9.933, 11.743], [4.5, 9.933, 11.744], [5.145, 5.557, 12.141], [1.233, 5.557, 12.141], [1.951, 3.243, 12.362], [4.428, 3.243, 12.363], [0.005, 0.945, 13.04], [1.611, 6.363, 14.575], [4.773, 6.362, 14.575], [1.663, 9.744, 14.624], [4.72, 9.744, 14.625], [4.754, 2.912, 14.716], [1.63, 2.912, 14.716], [0.004, 1.112, 15.829], [0.004, 8.034, 16.044], [3.192, 8.036, 15.989], [0.004, 4.598, 16.034], [3.192, 1.193, 16.076], [3.192, 4.661, 16.079], [1.595, 6.358, 17.315], [1.582, 2.879, 17.348], [1.587, 9.808, 17.292], [4.789, 6.358, 17.315], [4.802, 2.879, 17.347], [4.797, 9.808, 17.292], [0.004, 8.079, 18.764], [0.004, 4.625, 18.757], [0.004, 1.148, 18.79], [3.192, 8.076, 18.76], [3.192, 4.614, 18.75], [3.192, 1.147, 18.774], [4.786, 9.818, 20.093], [4.788, 6.356, 20.064], [4.789, 2.874, 20.076], [1.598, 9.818, 20.094], [1.597, 6.356, 20.064], [1.595, 2.875, 20.076], [0.004, 8.125, 21.444], [0.004, 4.628, 21.389], [0.004, 1.108, 21.468], [3.192, 8.132, 21.441], [3.192, 4.62, 21.385], [3.192, 1.111, 21.47]]}}, {"contact_face": "(103)", "contact_strains_percent": [4.2, -1.1], "area_angstrom2": 66.2, "formula": "Ga64Ge42N64W17", "electron_barrier_eV": 0.81, "hole_barrier_eV": 2.34, "interface_energy_J_per_m2": 1.96, "k_mesh": [4, 4, 1], "largest_force_eV_per_angstrom": 0.117, "relaxation_settled": true, "thickest_mixed_layer_angstrom": 0.0, "contact_atoms": 59, "contact_atoms_over_3.6_angstrom_from_the_semiconductors": 45, "structure_from_the_learned_potential": {"lattice_angstrom": [[6.377, 5.194, 0.0], [-6.377, 5.194, 0.0], [-2.666, 2.696, 37.18]], "species": ["W", "W", "Ge", "W", "Ge", "Ge", "Ge", "Ge", "Ge", "Ge", "Ge", "Ge", "Ge", "Ge", "Ge", "Ge", "N", "Ga", "Ga", "Ga", "N", "N", "N", "Ga", "Ga", "N", "Ga", "N", "N", "Ga", "Ga", "N", "N", "Ga", "N", "Ga", "N", "Ga", "N", "Ga", "N", "N", "N", "N", "Ga", "Ga", "Ga", "Ga", "Ga", "N", "Ga", "N", "Ga", "N", "Ga", "N", "Ga", "N", "Ga", "N", "Ga", "N", "Ga", "N", "Ga", "N", "Ga", "N", "Ga", "N", "Ga", "N", "Ga", "N", "Ga", "N", "Ga", "N", "Ga", "N", "Ga", "N", "Ga", "N", "Ga", "N", "Ga", "N", "Ga", "N", "Ga", "N", "Ga", "N", "Ga", "N", "Ga", "N", "Ga", "N", "Ga", "N", "Ga", "N", "Ga", "N", "Ga", "N", "Ga", "N", "Ga", "N", "N", "Ga", "Ga", "Ga", "Ga", "N", "N", "N", "Ga", "Ga", "N", "N", "Ga", "Ga", "N", "N", "N", "N", "Ga", "Ga", "Ga", "N", "N", "Ga", "Ga", "Ga", "Ga", "N", "N", "Ga", "N", "N", "Ge", "Ge", "W", "Ge", "W", "Ge", "Ge", "Ge", "W", "W", "Ge", "Ge", "Ge", "Ge", "Ge", "W", "Ge", "Ge", "Ge", "W", "W", "W", "Ge", "Ge", "Ge", "Ge", "Ge", "Ge", "W", "W", "W", "Ge", "Ge", "Ge", "Ge", "Ge", "Ge", "W", "W", "W", "Ge", "Ge", "Ge"], "cartesian_positions_angstrom": [[-5.133, 5.606, -14.826], [1.306, 7.34, -14.612], [-3.124, 7.306, -14.611], [1.285, 3.841, -14.598], [-3.076, 3.874, -14.58], [3.463, 5.597, -14.532], [-0.732, 5.547, -14.449], [-0.743, 9.134, -14.418], [-0.777, 2.163, -14.42], [1.682, 5.581, -12.679], [-1.962, 5.912, -12.378], [-4.455, 5.64, -12.395], [1.042, 2.741, -12.081], [1.196, 8.379, -12.088], [-1.277, 8.214, -11.999], [-1.336, 2.016, -11.757], [1.562, 3.262, -10.193], [1.61, 5.205, -10.13], [-1.579, 5.116, -10.124], [4.804, 5.306, -10.113], [-1.6, 3.163, -10.127], [1.578, 8.371, -10.12], [-1.597, 8.547, -10.113], [-4.762, 5.153, -9.991], [-3.202, 7.797, -9.276], [-0.001, 5.817, -9.221], [3.174, 7.76, -9.204], [3.172, 5.824, -9.182], [-3.151, 5.83, -9.175], [-0.023, 7.773, -9.191], [0.027, 2.596, -9.164], [0.039, 0.646, -9.134], [3.179, 3.22, -7.407], [0.005, 5.194, -7.343], [-3.193, 3.236, -7.376], [3.186, 5.173, -7.343], [-0.005, 8.417, -7.364], [-3.177, 5.194, -7.323], [0.002, 3.243, -7.351], [0.0, 10.371, -7.306], [1.596, 5.831, -6.44], [4.774, 5.829, -6.436], [-1.585, 5.833, -6.434], [-4.777, 5.829, -6.425], [-1.607, 7.786, -6.444], [-1.6, 2.593, -6.437], [1.601, 2.591, -6.436], [1.597, 7.786, -6.435], [1.594, 5.194, -4.59], [1.596, 3.238, -4.608], [-1.592, 5.194, -4.586], [-1.596, 3.237, -4.608], [4.78, 5.194, -4.586], [-1.598, 8.431, -4.613], [-4.781, 5.192, -4.582], [1.594, 8.43, -4.606], [0.0, 2.599, -3.682], [0.0, 0.642, -3.682], [-3.188, 2.599, -3.682], [3.188, 5.836, -3.682], [3.188, 2.599, -3.682], [-3.188, 5.836, -3.682], [0.0, 7.792, -3.682], [0.0, 5.836, -3.682], [3.188, 5.196, -1.841], [3.188, 3.239, -1.841], [0.0, 5.196, -1.841], [0.0, 3.239, -1.841], [0.0, 0.002, -1.841], [0.0, 8.433, -1.841], [-3.188, 5.196, -1.841], [-3.188, 3.239, -1.841], [1.594, 2.599, -0.92], [-4.783, 5.836, -0.92], [-1.594, 2.599, -0.92], [4.783, 5.836, -0.92], [-1.594, 7.792, -0.92], [-1.594, 5.836, -0.92], [1.594, 7.792, -0.92], [1.594, 5.836, -0.92], [4.783, 5.196, 0.92], [-1.594, 8.433, 0.92], [1.594, 5.196, 0.92], [1.594, 3.239, 0.92], [-4.783, 5.196, 0.92], [1.594, 8.433, 0.92], [-1.594, 5.196, 0.92], [-1.594, 3.239, 0.92], [3.188, 2.599, 1.841], [-3.188, 5.836, 1.841], [0.0, 2.599, 1.841], [0.0, 0.642, 1.841], [0.0, 7.792, 1.841], [0.0, 5.836, 1.841], [-3.188, 2.599, 1.841], [3.188, 5.836, 1.841], [0.0, 0.002, 3.682], [0.0, 8.433, 3.682], [3.188, 5.196, 3.682], [3.188, 3.239, 3.682], [-3.188, 5.196, 3.682], [-3.188, 3.239, 3.682], [0.0, 5.196, 3.682], [0.0, 3.239, 3.682], [-1.594, 7.79, 4.573], [-1.597, 5.834, 4.61], [1.592, 2.598, 4.585], [-4.781, 5.835, 4.617], [1.6, 7.792, 4.585], [1.595, 5.835, 4.615], [-1.595, 2.6, 4.59], [4.781, 5.839, 4.61], [-1.594, 8.436, 6.403], [-1.604, 5.193, 6.442], [4.775, 5.2, 6.442], [1.602, 5.195, 6.452], [-4.777, 5.195, 6.454], [1.611, 8.434, 6.428], [1.589, 3.238, 6.429], [-1.596, 3.242, 6.44], [0.001, 7.785, 7.284], [-3.181, 7.774, 7.294], [-0.006, 0.655, 7.37], [-0.008, 5.827, 7.368], [-0.003, 2.606, 7.336], [3.195, 7.807, 7.356], [3.191, 5.852, 7.402], [-3.185, 5.814, 7.419], [3.194, 3.257, 9.083], [0.032, 8.45, 9.084], [0.006, 10.386, 9.191], [-0.059, 5.214, 9.207], [3.196, 5.181, 9.24], [-0.034, 3.242, 9.207], [-3.158, 3.239, 9.241], [-3.157, 5.224, 9.307], [-1.58, 7.952, 10.043], [1.617, 2.67, 10.036], [1.584, 7.779, 10.051], [-4.801, 5.885, 10.142], [1.578, 5.786, 10.136], [-1.587, 2.507, 10.148], [-1.577, 5.973, 10.217], [4.794, 5.724, 10.272], [1.025, 5.401, 11.995], [-5.267, 5.717, 12.029], [5.016, 4.651, 12.159], [2.732, 3.092, 12.202], [-1.384, 6.499, 12.26], [0.738, 8.236, 12.272], [-1.505, 3.554, 12.414], [4.121, 6.549, 13.628], [-4.057, 6.603, 14.236], [2.336, 4.778, 14.234], [-2.067, 4.995, 14.304], [0.233, 3.068, 14.213], [-1.93, 8.262, 14.248], [0.266, 6.566, 14.332], [0.145, 10.043, 14.363], [2.342, 8.342, 14.377], [1.922, 3.122, 16.299], [1.955, 6.583, 16.32], [-4.441, 4.826, 16.342], [-0.186, 8.289, 16.401], [-0.146, 1.373, 16.368], [-0.178, 4.838, 16.352], [-2.231, 3.042, 16.281], [-2.294, 6.599, 16.419], [4.113, 4.895, 16.3], [-0.624, 3.114, 18.396], [-0.585, 6.568, 18.427], [5.759, 4.824, 18.42], [3.666, 3.112, 18.454], [3.663, 6.55, 18.423], [-2.717, 4.852, 18.417], [1.576, 8.295, 18.462], [-4.826, 6.576, 18.457], [1.584, 4.83, 18.463], [-3.188, 3.109, 20.503], [-3.152, 6.563, 20.542], [3.223, 4.84, 20.591], [1.147, 3.105, 20.537], [1.126, 6.557, 20.554], [-5.252, 4.84, 20.534], [-0.949, 8.298, 20.583], [-0.968, 1.363, 20.496], [-0.984, 4.844, 20.476]]}, "structure_relaxed_in_r2scan": {"lattice_angstrom": [[6.377, 5.194, 0.0], [-6.377, 5.194, 0.0], [-2.508, 2.604, 37.172]], "species": ["W", "W", "Ge", "W", "Ge", "Ge", "Ge", "Ge", "Ge", "Ge", "Ge", "Ge", "Ge", "Ge", "Ge", "Ge", "N", "Ga", "Ga", "Ga", "N", "N", "N", "Ga", "Ga", "N", "Ga", "N", "N", "Ga", "Ga", "N", "N", "Ga", "N", "Ga", "N", "Ga", "N", "Ga", "N", "N", "N", "N", "Ga", "Ga", "Ga", "Ga", "Ga", "N", "Ga", "N", "Ga", "N", "Ga", "N", "Ga", "N", "Ga", "N", "Ga", "N", "Ga", "N", "Ga", "N", "Ga", "N", "Ga", "N", "Ga", "N", "Ga", "N", "Ga", "N", "Ga", "N", "Ga", "N", "Ga", "N", "Ga", "N", "Ga", "N", "Ga", "N", "Ga", "N", "Ga", "N", "Ga", "N", "Ga", "N", "Ga", "N", "Ga", "N", "Ga", "N", "Ga", "N", "Ga", "N", "Ga", "N", "Ga", "N", "Ga", "N", "N", "Ga", "Ga", "Ga", "Ga", "N", "N", "N", "Ga", "Ga", "N", "N", "Ga", "Ga", "N", "N", "N", "N", "Ga", "Ga", "Ga", "N", "N", "Ga", "Ga", "Ga", "Ga", "N", "N", "Ga", "N", "N", "Ge", "Ge", "W", "Ge", "W", "Ge", "Ge", "Ge", "W", "W", "Ge", "Ge", "Ge", "Ge", "Ge", "W", "Ge", "Ge", "Ge", "W", "W", "W", "Ge", "Ge", "Ge", "Ge", "Ge", "Ge", "W", "W", "W", "Ge", "Ge", "Ge", "Ge", "Ge", "Ge", "W", "W", "W", "Ge", "Ge", "Ge"], "cartesian_positions_angstrom": [[-5.096, 5.656, -14.826], [1.292, 7.405, -14.591], [-3.09, 7.426, -14.617], [1.274, 3.892, -14.537], [-3.058, 3.882, -14.549], [3.496, 5.652, -14.517], [-0.763, 5.592, -14.42], [-0.715, 9.189, -14.404], [-0.747, 2.174, -14.391], [1.766, 5.651, -12.68], [-1.929, 5.963, -12.322], [-4.409, 5.691, -12.404], [1.064, 2.78, -12.076], [1.194, 8.427, -12.08], [-1.253, 8.279, -11.995], [-1.308, 2.011, -11.775], [1.561, 3.293, -10.183], [1.621, 5.247, -10.157], [-1.576, 5.122, -10.125], [4.802, 5.33, -10.127], [-1.602, 3.168, -10.113], [1.577, 8.396, -10.108], [-1.607, 8.568, -10.079], [-4.748, 5.181, -10.015], [-3.203, 7.816, -9.274], [0.004, 5.837, -9.21], [3.174, 7.775, -9.205], [3.176, 5.844, -9.168], [-3.15, 5.848, -9.16], [-0.03, 7.792, -9.193], [0.026, 2.616, -9.172], [0.052, 0.665, -9.138], [3.175, 3.227, -7.39], [0.01, 5.204, -7.358], [-3.195, 3.246, -7.362], [3.185, 5.18, -7.354], [-0.003, 8.426, -7.35], [-3.178, 5.203, -7.333], [0.002, 3.251, -7.344], [0.005, 10.381, -7.326], [1.599, 5.836, -6.432], [4.778, 5.835, -6.436], [-1.582, 5.839, -6.431], [-4.777, 5.835, -6.418], [-1.607, 7.792, -6.448], [-1.6, 2.599, -6.443], [1.598, 2.596, -6.438], [1.596, 7.789, -6.437], [1.594, 5.195, -4.597], [1.595, 3.24, -4.599], [-1.591, 5.196, -4.596], [-1.595, 3.239, -4.601], [4.781, 5.196, -4.597], [-1.597, 8.434, -4.604], [-4.781, 5.193, -4.589], [1.594, 8.432, -4.597], [0.0, 2.599, -3.682], [0.0, 0.642, -3.682], [-3.188, 2.599, -3.682], [3.188, 5.836, -3.682], [3.188, 2.599, -3.682], [-3.188, 5.836, -3.682], [0.0, 7.792, -3.682], [0.0, 5.836, -3.682], [3.188, 5.196, -1.841], [3.188, 3.239, -1.841], [0.0, 5.196, -1.841], [0.0, 3.239, -1.841], [0.0, 0.002, -1.841], [0.0, 8.433, -1.841], [-3.188, 5.196, -1.841], [-3.188, 3.239, -1.841], [1.594, 2.599, -0.92], [-4.783, 5.836, -0.92], [-1.594, 2.599, -0.92], [4.783, 5.836, -0.92], [-1.594, 7.792, -0.92], [-1.594, 5.836, -0.92], [1.594, 7.792, -0.92], [1.594, 5.836, -0.92], [4.783, 5.196, 0.92], [-1.594, 8.433, 0.92], [1.594, 5.196, 0.92], [1.594, 3.239, 0.92], [-4.783, 5.196, 0.92], [1.594, 8.433, 0.92], [-1.594, 5.196, 0.92], [-1.594, 3.239, 0.92], [3.188, 2.599, 1.841], [-3.188, 5.836, 1.841], [0.0, 2.599, 1.841], [0.0, 0.642, 1.841], [0.0, 7.792, 1.841], [0.0, 5.836, 1.841], [-3.188, 2.599, 1.841], [3.188, 5.836, 1.841], [0.0, 0.002, 3.682], [0.0, 8.433, 3.682], [3.188, 5.196, 3.682], [3.188, 3.239, 3.682], [-3.188, 5.196, 3.682], [-3.188, 3.239, 3.682], [0.0, 5.196, 3.682], [0.0, 3.239, 3.682], [-1.595, 7.788, 4.576], [-1.597, 5.833, 4.604], [1.59, 2.598, 4.596], [-4.779, 5.835, 4.611], [1.602, 7.79, 4.591], [1.594, 5.834, 4.608], [-1.594, 2.599, 4.599], [4.781, 5.839, 4.599], [-1.595, 8.437, 6.39], [-1.602, 5.189, 6.45], [4.778, 5.201, 6.444], [1.602, 5.196, 6.459], [-4.777, 5.195, 6.462], [1.616, 8.435, 6.418], [1.587, 3.239, 6.429], [-1.592, 3.241, 6.435], [0.003, 7.784, 7.279], [-3.18, 7.773, 7.297], [-0.005, 0.661, 7.359], [-0.009, 5.828, 7.367], [-0.006, 2.609, 7.361], [3.201, 7.81, 7.367], [3.193, 5.857, 7.383], [-3.181, 5.817, 7.414], [3.202, 3.263, 9.07], [0.041, 8.46, 9.054], [0.005, 10.399, 9.195], [-0.05, 5.21, 9.224], [3.202, 5.19, 9.236], [-0.04, 3.243, 9.22], [-3.146, 3.245, 9.231], [-3.164, 5.227, 9.321], [-1.564, 7.971, 10.01], [1.626, 2.687, 10.061], [1.59, 7.774, 10.038], [-4.806, 5.909, 10.126], [1.584, 5.784, 10.118], [-1.587, 2.5, 10.191], [-1.572, 5.972, 10.238], [4.791, 5.705, 10.241], [1.044, 5.424, 12.018], [-5.274, 5.711, 12.035], [5.07, 4.567, 12.195], [2.706, 3.13, 12.211], [-1.33, 6.601, 12.224], [0.848, 8.25, 12.244], [-1.751, 3.172, 12.545], [4.375, 6.381, 14.0], [-3.961, 6.591, 14.166], [2.389, 4.755, 14.218], [-1.969, 4.955, 14.177], [0.288, 3.032, 14.175], [-1.869, 8.26, 14.277], [0.331, 6.57, 14.331], [0.274, 9.932, 14.357], [2.43, 8.291, 14.375], [1.971, 3.069, 16.265], [2.025, 6.56, 16.327], [-4.358, 4.764, 16.334], [-0.13, 8.239, 16.402], [-0.081, 1.307, 16.305], [-0.092, 4.794, 16.318], [-2.146, 3.038, 16.3], [-2.216, 6.537, 16.398], [4.166, 4.814, 16.358], [-0.51, 3.064, 18.381], [-0.492, 6.517, 18.415], [5.864, 4.791, 18.415], [3.758, 3.063, 18.466], [3.792, 6.511, 18.418], [-2.589, 4.807, 18.415], [1.68, 8.255, 18.473], [-4.708, 6.518, 18.47], [1.685, 4.796, 18.474], [-3.041, 3.056, 20.497], [-3.029, 6.506, 20.562], [3.346, 4.814, 20.595], [1.286, 3.069, 20.571], [1.269, 6.546, 20.549], [-5.101, 4.787, 20.555], [-0.817, 8.252, 20.604], [-0.832, 1.308, 20.514], [-0.862, 4.812, 20.51]]}}, {"contact_face": "(112)", "contact_strains_percent": [4.0, -4.2], "area_angstrom2": 66.2, "formula": "Ga64Ge44N64W18", "electron_barrier_eV": 0.74, "hole_barrier_eV": 2.41, "interface_energy_J_per_m2": 2.02, "k_mesh": [4, 4, 1], "largest_force_eV_per_angstrom": 0.076, "relaxation_settled": true, "thickest_mixed_layer_angstrom": 0.0, "contact_atoms": 62, "contact_atoms_over_3.6_angstrom_from_the_semiconductors": 47, "structure_from_the_learned_potential": {"lattice_angstrom": [[-6.377, 0.0, 0.0], [-3.188, -10.388, 0.0], [2.147, 0.487, 37.203]], "species": ["Ge", "Ge", "Ge", "Ge", "Ge", "Ge", "W", "W", "W", "Ge", "Ge", "Ge", "Ge", "Ge", "Ge", "Ge", "Ga", "Ga", "N", "N", "Ga", "N", "Ga", "N", "Ga", "N", "N", "Ga", "N", "N", "Ga", "Ga", "N", "N", "Ga", "Ga", "Ga", "Ga", "N", "N", "N", "N", "N", "N", "Ga", "Ga", "Ga", "Ga", "Ga", "N", "Ga", "N", "Ga", "N", "Ga", "N", "Ga", "N", "Ga", "N", "Ga", "N", "Ga", "N", "Ga", "N", "Ga", "N", "Ga", "N", "Ga", "N", "Ga", "N", "Ga", "N", "Ga", "N", "Ga", "N", "Ga", "N", "Ga", "N", "Ga", "N", "Ga", "N", "Ga", "N", "Ga", "N", "Ga", "N", "Ga", "N", "Ga", "N", "Ga", "N", "Ga", "N", "Ga", "N", "Ga", "N", "Ga", "N", "Ga", "N", "Ga", "N", "Ga", "Ga", "Ga", "Ga", "N", "N", "N", "N", "N", "Ga", "N", "Ga", "N", "Ga", "N", "Ga", "Ga", "Ga", "N", "N", "Ga", "Ga", "N", "N", "Ga", "N", "N", "N", "Ga", "N", "Ga", "Ga", "Ge", "Ge", "Ge", "Ge", "Ge", "Ge", "Ge", "W", "W", "W", "Ge", "Ge", "Ge", "Ge", "Ge", "Ge", "W", "W", "W", "Ge", "Ge", "Ge", "Ge", "Ge", "Ge", "W", "W", "W", "Ge", "Ge", "Ge", "Ge", "Ge", "Ge", "W", "W", "W", "Ge", "Ge", "Ge", "Ge", "Ge", "Ge", "W", "W", "W"], "cartesian_positions_angstrom": [[-7.829, -10.335, -14.914], [-4.637, -6.835, -14.875], [-1.457, -3.442, -14.799], [-3.893, -2.672, -14.367], [-3.873, -9.475, -14.258], [-7.126, -6.098, -14.115], [-6.314, -8.567, -13.649], [-6.257, -1.74, -13.572], [-3.099, -5.186, -13.556], [-5.482, -4.4, -12.687], [-2.19, -0.427, -12.594], [-8.26, -9.955, -12.355], [-8.281, -7.369, -12.162], [-4.541, -7.395, -12.123], [-1.586, -2.99, -11.846], [-4.336, -2.124, -11.839], [-1.63, -5.135, -10.196], [-1.609, -0.094, -10.152], [-7.994, -7.103, -10.207], [-4.772, -7.103, -10.194], [-4.812, -5.156, -10.12], [-1.559, -2.073, -10.036], [-4.804, 0.01, -9.963], [-4.721, -1.953, -9.961], [-6.382, -7.784, -9.292], [-6.4, -4.581, -9.21], [-3.218, -4.572, -9.212], [-3.198, -7.782, -9.232], [-6.354, -9.737, -9.194], [-3.255, -9.742, -9.181], [-6.344, -2.639, -9.136], [-3.142, -2.636, -9.083], [-6.38, -7.17, -7.427], [-3.192, -7.163, -7.396], [-6.385, -5.222, -7.35], [-3.195, -5.218, -7.345], [-3.178, 0.006, -7.327], [-0.022, -0.005, -7.321], [-6.366, -1.961, -7.329], [-3.171, -1.952, -7.299], [-4.79, -4.564, -6.45], [-7.977, -9.75, -6.448], [-1.599, -4.565, -6.45], [-4.788, -9.743, -6.42], [-7.969, -7.797, -6.458], [-4.79, -7.792, -6.454], [-4.776, -2.603, -6.407], [-1.579, -2.607, -6.402], [-1.594, -5.199, -4.59], [-7.97, -7.154, -4.623], [-4.783, -5.197, -4.59], [-4.785, -7.15, -4.621], [-7.971, -10.384, -4.589], [-4.782, -1.952, -4.592], [-4.783, -10.387, -4.578], [-1.591, -1.954, -4.589], [-3.188, -7.789, -3.682], [-3.188, -9.746, -3.682], [-6.377, -7.789, -3.682], [-6.377, -9.746, -3.682], [-6.377, -2.595, -3.682], [-6.377, -4.552, -3.682], [-3.188, -2.595, -3.682], [-3.188, -4.552, -3.682], [-6.377, -5.192, -1.841], [-6.377, -7.148, -1.841], [-3.188, -5.192, -1.841], [-3.188, -7.148, -1.841], [-6.377, -10.386, -1.841], [-3.188, -1.955, -1.841], [-3.188, -10.386, -1.841], [-6.377, -1.955, -1.841], [-7.971, -7.789, -0.92], [-7.971, -9.746, -0.92], [-4.783, -7.789, -0.92], [-4.783, -9.746, -0.92], [-4.783, -2.595, -0.92], [-4.783, -4.552, -0.92], [-1.594, -2.595, -0.92], [-1.594, -4.552, -0.92], [-4.783, -5.192, 0.92], [-4.783, -7.148, 0.92], [-1.594, -5.192, 0.92], [-7.971, -7.148, 0.92], [-4.783, -10.386, 0.92], [-1.594, -1.955, 0.92], [-7.971, -10.386, 0.92], [-4.783, -1.955, 0.92], [-6.377, -7.789, 1.841], [-6.377, -9.746, 1.841], [-3.188, -7.789, 1.841], [-3.188, -9.746, 1.841], [-3.188, -2.595, 1.841], [-3.188, -4.552, 1.841], [-6.377, -2.595, 1.841], [-6.377, -4.552, 1.841], [-3.188, -5.192, 3.682], [-3.188, -7.148, 3.682], [-6.377, -5.192, 3.682], [-6.377, -7.148, 3.682], [-3.188, -10.386, 3.682], [-6.377, -1.955, 3.682], [-6.377, -10.386, 3.682], [-3.188, -1.955, 3.682], [-4.78, -7.791, 4.593], [-4.782, -9.745, 4.611], [-7.973, -7.785, 4.599], [-7.974, -9.739, 4.606], [-1.593, -2.598, 4.58], [-1.597, -4.555, 4.609], [-4.781, -2.597, 4.575], [-4.782, -4.552, 4.602], [-4.779, -5.199, 6.421], [-4.794, 0.007, 6.427], [-7.976, -5.196, 6.436], [-1.593, -0.002, 6.436], [-4.773, -1.948, 6.414], [-1.587, -1.957, 6.426], [-4.776, -7.153, 6.457], [-7.976, -7.152, 6.474], [-6.371, -4.549, 7.34], [-3.187, -2.608, 7.302], [-6.386, -9.744, 7.351], [-6.358, -2.591, 7.306], [-3.198, -4.566, 7.375], [-6.368, -7.798, 7.35], [-3.195, -9.743, 7.39], [-3.195, -7.792, 7.385], [-6.358, -5.201, 9.146], [-3.236, -0.009, 9.158], [-3.171, -1.966, 9.14], [-6.34, -1.942, 9.144], [-3.22, -5.202, 9.211], [-6.372, 0.005, 9.222], [-6.332, -7.148, 9.224], [-3.223, -7.151, 9.298], [-1.563, -2.633, 9.99], [-1.583, -4.616, 10.061], [-7.977, -9.661, 10.111], [-4.836, -9.78, 10.116], [-7.939, -7.697, 10.126], [-4.818, -4.543, 10.132], [-4.764, -2.554, 10.116], [-4.81, -7.818, 10.233], [-1.896, -0.266, 11.815], [-7.814, -5.176, 11.975], [-4.968, -5.018, 12.028], [-7.824, -9.475, 12.096], [-1.007, -2.634, 12.395], [-4.133, -1.692, 12.365], [-3.888, -8.135, 12.805], [-6.433, -7.338, 13.324], [-3.189, -3.89, 13.586], [-6.412, -0.345, 13.598], [-2.354, -6.373, 14.148], [-5.569, -2.986, 14.256], [-5.602, -9.802, 14.259], [-4.874, -5.639, 14.794], [-1.688, -2.128, 14.872], [-8.024, -9.052, 14.867], [-4.042, -1.241, 15.573], [-4.053, -8.149, 15.512], [-7.224, -4.712, 15.608], [-3.247, -3.833, 16.214], [-6.427, -0.357, 16.224], [-6.436, -7.264, 16.145], [-5.662, -3.003, 16.934], [-5.659, -9.92, 16.924], [-2.482, -6.455, 16.883], [-1.668, -2.103, 17.588], [-8.056, -9.008, 17.554], [-4.854, -5.572, 17.567], [-7.249, -4.684, 18.234], [-4.064, -1.215, 18.215], [-4.061, -8.124, 18.22], [-3.294, -3.864, 18.957], [-6.469, -0.383, 18.971], [-6.479, -7.303, 18.926], [-5.678, -2.962, 19.623], [-5.678, -9.891, 19.581], [-2.493, -6.41, 19.594], [-4.87, -5.53, 20.288], [-1.69, -2.063, 20.243], [-8.06, -8.986, 20.256], [-7.282, -4.714, 20.993], [-4.129, -1.259, 20.98], [-4.1, -8.152, 20.951], [-3.314, -3.823, 21.639], [-6.496, -0.332, 21.647], [-6.493, -7.278, 21.542]]}, "structure_relaxed_in_r2scan": {"lattice_angstrom": [[-6.377, 0.0, 0.0], [-3.188, -10.388, 0.0], [2.106, 0.589, 37.367]], "species": ["Ge", "Ge", "Ge", "Ge", "Ge", "Ge", "W", "W", "W", "Ge", "Ge", "Ge", "Ge", "Ge", "Ge", "Ge", "Ga", "Ga", "N", "N", "Ga", "N", "Ga", "N", "Ga", "N", "N", "Ga", "N", "N", "Ga", "Ga", "N", "N", "Ga", "Ga", "Ga", "Ga", "N", "N", "N", "N", "N", "N", "Ga", "Ga", "Ga", "Ga", "Ga", "N", "Ga", "N", "Ga", "N", "Ga", "N", "Ga", "N", "Ga", "N", "Ga", "N", "Ga", "N", "Ga", "N", "Ga", "N", "Ga", "N", "Ga", "N", "Ga", "N", "Ga", "N", "Ga", "N", "Ga", "N", "Ga", "N", "Ga", "N", "Ga", "N", "Ga", "N", "Ga", "N", "Ga", "N", "Ga", "N", "Ga", "N", "Ga", "N", "Ga", "N", "Ga", "N", "Ga", "N", "Ga", "N", "Ga", "N", "Ga", "N", "Ga", "N", "Ga", "Ga", "Ga", "Ga", "N", "N", "N", "N", "N", "Ga", "N", "Ga", "N", "Ga", "N", "Ga", "Ga", "Ga", "N", "N", "Ga", "Ga", "N", "N", "Ga", "N", "N", "N", "Ga", "N", "Ga", "Ga", "Ge", "Ge", "Ge", "Ge", "Ge", "Ge", "Ge", "W", "W", "W", "Ge", "Ge", "Ge", "Ge", "Ge", "Ge", "W", "W", "W", "Ge", "Ge", "Ge", "Ge", "Ge", "Ge", "W", "W", "W", "Ge", "Ge", "Ge", "Ge", "Ge", "Ge", "W", "W", "W", "Ge", "Ge", "Ge", "Ge", "Ge", "Ge", "W", "W", "W"], "cartesian_positions_angstrom": [[-7.766, -10.452, -14.992], [-4.6, -6.976, -15.037], [-1.402, -3.547, -14.785], [-3.881, -2.756, -14.432], [-3.874, -9.612, -14.465], [-7.128, -6.218, -14.204], [-6.272, -8.677, -13.792], [-6.258, -1.774, -13.648], [-3.118, -5.363, -13.734], [-5.392, -4.618, -12.662], [-1.942, -0.164, -12.456], [-8.15, -10.045, -12.381], [-8.318, -7.495, -12.247], [-4.603, -7.371, -12.213], [-1.681, -2.852, -11.798], [-4.395, -2.365, -11.838], [-1.631, -5.075, -10.26], [-1.578, -0.059, -10.069], [-7.99, -7.078, -10.292], [-4.762, -7.097, -10.254], [-4.84, -5.124, -10.151], [-1.567, -2.025, -9.966], [-4.772, 0.008, -10.016], [-4.738, -1.96, -9.955], [-6.384, -7.76, -9.346], [-6.418, -4.57, -9.184], [-3.226, -4.568, -9.206], [-3.18, -7.756, -9.286], [-6.353, -9.711, -9.159], [-3.2, -9.715, -9.153], [-6.348, -2.633, -9.123], [-3.16, -2.629, -9.072], [-6.38, -7.165, -7.443], [-3.187, -7.161, -7.414], [-6.393, -5.217, -7.362], [-3.198, -5.214, -7.371], [-3.18, 0.02, -7.328], [-0.003, 0.01, -7.326], [-6.364, -1.95, -7.306], [-3.178, -1.941, -7.278], [-4.791, -4.562, -6.447], [-7.969, -9.74, -6.426], [-1.606, -4.561, -6.443], [-4.78, -9.739, -6.416], [-7.967, -7.79, -6.475], [-4.788, -7.789, -6.478], [-4.779, -2.602, -6.402], [-1.581, -2.602, -6.404], [-1.596, -5.197, -4.601], [-7.97, -7.152, -4.621], [-4.784, -5.197, -4.603], [-4.784, -7.151, -4.622], [-7.971, -10.382, -4.592], [-4.782, -1.95, -4.578], [-4.783, -10.382, -4.588], [-1.591, -1.951, -4.579], [-3.188, -7.789, -3.682], [-3.188, -9.746, -3.682], [-6.377, -7.789, -3.682], [-6.377, -9.746, -3.682], [-6.377, -2.595, -3.682], [-6.377, -4.552, -3.682], [-3.188, -2.595, -3.682], [-3.188, -4.552, -3.682], [-6.377, -5.192, -1.841], [-6.377, -7.148, -1.841], [-3.188, -5.192, -1.841], [-3.188, -7.148, -1.841], [-6.377, -10.386, -1.841], [-3.188, -1.955, -1.841], [-3.188, -10.386, -1.841], [-6.377, -1.955, -1.841], [-7.971, -7.789, -0.92], [-7.971, -9.746, -0.92], [-4.783, -7.789, -0.92], [-4.783, -9.746, -0.92], [-4.783, -2.595, -0.92], [-4.783, -4.552, -0.92], [-1.594, -2.595, -0.92], [-1.594, -4.552, -0.92], [-4.783, -5.192, 0.92], [-4.783, -7.148, 0.92], [-1.594, -5.192, 0.92], [-7.971, -7.148, 0.92], [-4.783, -10.386, 0.92], [-1.594, -1.955, 0.92], [-7.971, -10.386, 0.92], [-4.783, -1.955, 0.92], [-6.377, -7.789, 1.841], [-6.377, -9.746, 1.841], [-3.188, -7.789, 1.841], [-3.188, -9.746, 1.841], [-3.188, -2.595, 1.841], [-3.188, -4.552, 1.841], [-6.377, -2.595, 1.841], [-6.377, -4.552, 1.841], [-3.188, -5.192, 3.682], [-3.188, -7.148, 3.682], [-6.377, -5.192, 3.682], [-6.377, -7.148, 3.682], [-3.188, -10.386, 3.682], [-6.377, -1.955, 3.682], [-6.377, -10.386, 3.682], [-3.188, -1.955, 3.682], [-4.777, -7.792, 4.604], [-4.781, -9.746, 4.603], [-7.979, -7.785, 4.612], [-7.974, -9.74, 4.599], [-1.593, -2.597, 4.589], [-1.597, -4.555, 4.603], [-4.782, -2.596, 4.583], [-4.781, -4.551, 4.593], [-4.779, -5.2, 6.425], [-4.794, 0.01, 6.435], [-7.979, -5.198, 6.444], [-1.592, 0.001, 6.444], [-4.772, -1.946, 6.405], [-1.585, -1.954, 6.417], [-4.774, -7.152, 6.447], [-7.996, -7.152, 6.466], [-6.37, -4.538, 7.322], [-3.186, -2.605, 7.314], [-6.385, -9.743, 7.34], [-6.356, -2.585, 7.316], [-3.2, -4.566, 7.373], [-6.376, -7.792, 7.344], [-3.193, -9.739, 7.387], [-3.21, -7.785, 7.436], [-6.351, -5.194, 9.141], [-3.224, 0.006, 9.165], [-3.17, -1.952, 9.122], [-6.331, -1.936, 9.139], [-3.228, -5.212, 9.226], [-6.363, 0.023, 9.237], [-6.355, -7.129, 9.149], [-3.255, -7.158, 9.339], [-1.562, -2.608, 10.014], [-1.582, -4.589, 10.041], [-7.965, -9.647, 10.119], [-4.823, -9.78, 10.115], [-7.916, -7.657, 10.16], [-4.818, -4.535, 10.138], [-4.761, -2.544, 10.131], [-4.928, -7.778, 10.37], [-1.778, -0.358, 11.774], [-7.792, -5.177, 11.932], [-4.892, -5.085, 12.037], [-7.799, -9.484, 12.082], [-0.915, -2.691, 12.429], [-4.0, -1.755, 12.331], [-3.778, -8.113, 12.845], [-6.315, -7.267, 12.942], [-3.113, -3.905, 13.621], [-6.345, -0.363, 13.631], [-2.244, -6.426, 14.124], [-5.462, -3.001, 14.272], [-5.545, -9.813, 14.205], [-4.825, -5.684, 14.795], [-1.649, -2.146, 14.889], [-7.974, -9.111, 14.875], [-3.99, -1.272, 15.625], [-4.016, -8.179, 15.502], [-7.152, -4.752, 15.597], [-3.207, -3.856, 16.232], [-6.38, -0.396, 16.244], [-6.356, -7.284, 16.243], [-5.623, -3.03, 16.976], [-5.618, -9.952, 16.944], [-2.449, -6.49, 16.883], [-1.624, -2.137, 17.608], [-8.014, -9.011, 17.543], [-4.798, -5.602, 17.615], [-7.218, -4.707, 18.246], [-4.021, -1.245, 18.255], [-4.016, -8.156, 18.261], [-3.274, -3.882, 19.008], [-6.449, -0.417, 18.991], [-6.457, -7.322, 18.962], [-5.673, -2.98, 19.632], [-5.661, -9.932, 19.585], [-2.476, -6.431, 19.618], [-4.855, -5.536, 20.34], [-1.674, -2.092, 20.297], [-8.032, -9.023, 20.247], [-7.278, -4.719, 21.023], [-4.134, -1.288, 21.048], [-4.099, -8.183, 20.97], [-3.337, -3.796, 21.679], [-6.499, -0.337, 21.606], [-6.494, -7.314, 21.568]]}}], "run_times": ["structure search with the learned potential PET-MAD, 3 runs (187 to 190 atoms): 835 to 1,037 s each on 16 vCPUs (AMD EPYC).", "r²SCAN relaxation in our DFT code, 3 runs (187 to 190 atoms): 315 to 667 s each on 16 vCPUs (AMD EPYC, Intel Xeon).", "r²SCAN single point in our DFT code (189 atoms): 1,203 s on 16 vCPUs (AMD EPYC).", "r²SCAN single point in our DFT code, 2 runs (187 to 190 atoms): 247 to 269 s each on 16 vCPUs (AMD EPYC)."]}